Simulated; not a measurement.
{"formula": "La3Te4", "space_group": "I-43d", "property": "sound speeds, the Debye temperature, and rough estimates of the thermal conductivity", "method": {"name": "Christoffel's equation for sound, starting from the crystal as relaxed in rev-vdW-DF2", "program": "VASP 6.6.1", "run_in": "rev-vdW-DF2", "by_quantity": ["Debye temperature, longitudinal speed of sound, transverse speed of sound: rev-vdW-DF2, from the elastic constants"], "in_general": "The elastic constants, from strained cells in the ground state's own method, give the speeds and the Debye temperature. Cahill's model gives the conductivity of a glass, and Slack's formula a rough one for the crystal, with no scattering calculated and the anharmonicity guessed from Poisson's ratio. In our test on 51 measured crystals, with r²SCAN's elastic constants, Slack's was typically off by a factor of 2.6, either way. The ground state's own program gives the stresses. Our own scripts fit the elastic constants to them, and apply the published formulas."}, "values": {"longitudinal_sound_speed_of_a_polycrystal_in_km/s": 3.63, "shear_sound_speed_of_a_polycrystal_in_km/s": 1.96, "Debye_mean_of_the_sound_speeds_in_km/s": 2.18, "highest_sound_speed_in_any_direction_in_km/s": 3.8, "lowest_sound_speed_in_any_direction_in_km/s": 1.83, "acoustic_impedance_of_a_polycrystal_in_MRayl": 25.1, "Debye_temperature_from_the_elastic_constants_in_K": 205, "least_lattice_thermal_conductivity_at_300_K_by_Cahill's_model_in_W/(m_K)": 0.4, "lattice_thermal_conductivity_at_300_K_by_Slack's_formula_in_W/(m_K)": null}, "structure": {"cell": {"a": 9.623}, "sites": [["La", "12a", 0.375, 0, 0.25], ["Te", "16c", 0.0762, 0.0762, 0.0762]], "relaxed_in": "rev-vdW-DF2", "starting_structure": "a measured one from the Crystallography Open Database"}, "notes_on_the_results": {"notes": ["Sound, from the elastic constants by VASP's rev-vdW-DF2: in a polycrystal 3.63 km/s lengthwise and 1.96 in shear, from a bulk modulus of 55.8 GPa, a shear modulus of 26.6 GPa and a density of 6.91 g/cm³. Its acoustic impedance is 25.1 MRayl.", "The three waves' speeds in km/s are 3.80, 1.83 and 1.83 along a. Over all directions they range from 1.83 to 3.80.", "Debye temperature: 205 K, from a mean speed of 2.18 km/s, which is over the single crystal's directions and weights the slowest waves most.", "Cahill's model gives 0.40 W/(m K) at 300 K for the conductivity that its lattice would have as a glass, which is roughly the least that it could have.", "In rev-vdW-DF2 it is a metal, whose electrons carry and scatter heat, so Slack's estimate is left out."]}, "run_times": {"this_calculation": ["The learned potential PET-OMat, finite-difference Hessian to precondition DFT's relaxation, 2 runs (14 atoms): 12 s each on 4 vCPUs (Intel Xeon).", "VASP, rev-vdW-DF2 relaxation in a fixed cell for the elastic constants, 2 runs (14 atoms, 7×7×7 k-mesh, 4 steps): 24 to 33 min each on 16 vCPUs.", "Together these used 15 vCPU-hours."]}}